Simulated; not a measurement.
{"fragment": "B", "formula": "B", "face": "CoAl(110)", "about": "Part of a survey of atoms and small clusters of C, B, Si and P, some with N or O, which a precursor or co-reactant might leave in the thermal atomic layer deposition of CoAl on itself. The slab was cut from the crystal at rev-vdW-DF2's lattice (a = 2.839 Å), and is 6.2 Å thick, with its lowest 50% of atoms held and Al and Co outermost. It's the face that NiAl and RhAl have lowest in rev-vdW-DF2, and its surface energy is 5% above that of CoAl's own lowest, (210), at the middle of the film's range of chemical potentials. In rev-vdW-DF2's tests of this slab with Cl, CO and an adatom, a finer k-mesh than the energies' moved an energy of adsorption by up to 0.02 eV (0.8%), a wider cell (where the site was the same) by 0.006 eV (0.3%), and more held layers by 0.04 eV (1.9%), where the percentages are of those energies' mean size. The clean slab has no moment in rev-vdW-DF2, but r²SCAN+rVV10 has a magnetic state that is 41 meV an atom lower, which isn't used.", "method": "Plane-wave PAW DFT. rev-vdW-DF2 made the structures and vibrations, from starts that learned potentials proposed, and r²SCAN+rVV10, optB88-vdW and RPBE are single points on those structures. optB88-vdW is close kin to rev-vdW-DF2, so their agreement shows little, and RPBE has no dispersion, so it binds large fragments too weakly. A star marks what is adsorbed. Each fragment is alone in its cell on a clean face, where a film that grows is crowded and rough. Energies are electronic, with no zero-point energy unless they say so. The slab is Al32Co32, with its lowest 32 atoms held, in a cell of 0.91 nm² by 20 Å, with a dipole correction. Its k-mesh is 2×2 shifted for structures and 3×3 shifted for energies, which are extrapolated from a Gaussian smearing of 0.2 eV. Each energy had a search for lower electronic states. rev-vdW-DF2's also tested for a magnet, and the other methods have spin only where it found one. Free molecules and solids were relaxed in rev-vdW-DF2 too, in cells and meshes of their own, and each method has one cutoff for them and the slab. Atoms count as bonded within 1.22 times the sum of their covalent radii plus 0.1 Å, and hollows of different stacking aren't told apart. Wavenumbers are with the slab held still, so by the reduced mass the stretch of a bond to one of its atoms is too low, by up to about half where that atom is much the lighter.", "search": "The learned potential PET-MAD relaxed 32 starts, which were made by docking it at random sites. Another learned potential relaxed 48 more starts. DFT relaxed 2 of the proposed structures.", "known_errors": ["Against 9 binding energies of H, O and small molecules on Ru, Rh and Ir, derived from measurements, the mean absolute error was 0.33 eV (29% of the mean size) in rev-vdW-DF2, 0.49 (43%) in r²SCAN+rVV10, 0.33 (29%) in optB88-vdW and 0.29 (25%) in RPBE. In rev-vdW-DF2, all of them were too strong. RPBE's error is mostly that of NH₃ and two alkanes, which it binds too weakly or not at all. In rev-vdW-DF2, 7 differences between them of over 0.2 eV (0.61 on average) were 25% off, and 100% had the right sign. So rev-vdW-DF2 missed our pass mark (0.2 eV and 25%, with differences under 50% off and 85% right in sign). Trends between faces are barely tested. No measured case had a halogen, a precursor or a large ligand, or was on Mo or a compound.", "No measured case had B, Si, P, a bare cluster or a C–C scission, and the error in an energy of formation grows with each atom.", "A random 75 early fragments were searched again, about three times as hard and from another seed. In rev-vdW-DF2 that found a state over 0.1 eV lower (3% of a mean formation energy) in 6 of them, by at most 0.8 eV. The larger ones among them had had about 50 to 65 starts on PET-MAD, where later ones have 112."], "formation_energy_eV": {"reaction": "BH3(g) → B* + 1.5 H2(g)", "rev-vdW-DF2": -1.01, "r²SCAN+rVV10": -1.11, "optB88-vdW": -0.86, "RPBE": -0.73, "range": "0.38 eV, 41% of their mean size (0.25 eV without RPBE)", "signs": "agree"}, "in_rev-vdW-DF2": {"bonded": "B to 2 Al and 2 Co", "bonds_to_the_slab_Å": {"B1–Co(s)": [1.82, 1.82], "B1–Al(s)": [2.31, 2.31]}, "bader_charge_e": -0.57, "work_function_eV": {"clean": 5.0, "with_it": 5.04}, "d_band_centre_of_the_bonded_atoms_when_clean_eV": -0.72, "largest_move_of_a_slab_atom_Å": 0.08, "wavenumbers_cm-1": "367 554 603", "poses_and_their_eV_above_it_on_the_structures_mesh": [["B to 2 Al and 2 Co", 0.0], ["B to 2 Al and 2 Co", 1.07]], "structure_Å": "B1 0.00 0.00 1.01; Al(s) 1.71 -1.20 0.01; Al(s) -1.70 1.21 0.01; Co(s) -0.81 -1.14 -0.16; Co(s) 0.81 1.14 -0.16"}, "run_times": ["a search for a fragment's poses with the learned potential PET-MAD (65 atoms): 90 s on 16 vCPUs (Intel Xeon).", "relaxations with a learned potential, and not DFT (65 atoms): 4 s on one shared H100.", "rev-vdW-DF2 relaxation of a slab, 3 runs (64 to 65 atoms): 17 to 34 s each on 16 vCPUs (AMD EPYC).", "rev-vdW-DF2 single point on a slab, with a search for lower electronic states, 3 runs (64 to 65 atoms): 13 to 260 s each on 16 vCPUs (AMD EPYC).", "r²SCAN+rVV10 single point on a slab, with a search for lower electronic states, 2 runs (64 to 65 atoms): 71 to 79 s each on 16 vCPUs (AMD EPYC).", "optB88-vdW single point on a slab, with a search for lower electronic states, 2 runs (64 to 65 atoms): 28 to 33 s each on 16 vCPUs (AMD EPYC).", "RPBE single point on a slab, with a search for lower electronic states, 2 runs (64 to 65 atoms): 24 to 27 s each on 16 vCPUs (AMD EPYC, Intel Xeon).", "rev-vdW-DF2 force constants of an adsorbate by finite differences in the DFT code (65 atoms): 269 s on 16 vCPUs (Intel Xeon)."]}